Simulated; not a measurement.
{"formula": "La2Zn4GeSi3", "space_group": "P-4m2", "property": "plasma frequency and Fermi velocity", "method": {"name": "r²SCAN", "program": "The DFT code and BoltzTraP2 26.3.1", "known_error": "In our tests on 28 metals, its plasma frequencies missed the measured ones by 13% in the median and were mostly too high, most of all in the magnets Fe and FeSn, at 1.7 and 2.6 times the measured."}, "notes": ["BoltzTraP2 interpolated the bands from 660 irreducible k-points. The sums over the Fermi surface are at 300 K, without spin–orbit coupling. The plasma frequency is Drude's, unscreened. All electrons are taken to have one mean free path λ, which isn't calculated. Correlations that make electrons heavier are left out."], "values": {"plasma_frequency_eV": 4.59, "rms_fermi_velocity_1e5_m_per_s": 7.74, "resistivity_times_mean_free_path_1e-16_ohm_m2": 20.0, "lowest_plasma_frequency_eV": 1.82, "highest_plasma_frequency_eV": 5.47, "resistivity_times_mean_free_path_along_best_axis_1e-16_ohm_m2": 14.4, "resistivity_times_mean_free_path_along_worst_axis_1e-16_ohm_m2": 90.1}, "structure": {"cell": {"a": 4.388, "c": 9.908}, "sites": [["La", "2g", 0, 0.5, 0.2524], ["Zn", "1a", 0, 0, 0], ["Zn", "1b", 0.5, 0.5, 0], ["Zn", "2g", 0, 0.5, 0.6266], ["Ge", "1c", 0.5, 0.5, 0.5], ["Si", "1d", 0, 0, 0.5], ["Si", "2g", 0, 0.5, 0.8695]], "relaxed_in": "r²SCAN", "starting_structure": "a calculated one from the Alexandria database"}, "ground_state": {"method": "r²SCAN", "program": "dft", "energy_above_hull_meV_per_atom": 57, "magnetic_order": "none"}, "notes_on_the_results": {"notes": ["The plasma frequency is 5.47 eV in the ab plane and 1.82 along c, with a root mean square of 4.59. On their own k-mesh, these sums have 0.26 states per eV and atom at the Fermi level.", "The resistivity times λ is 14.4 × 10⁻¹⁶ Ω m² in the ab plane and 90.1 along c, with a harmonic mean of 20.0."]}, "run_times": {"this_property": ["r²SCAN single point with band energies (10 atoms, 256 k-points, bands at 50 k-points): 31 s on 4 vCPUs (Intel Xeon).", "r²SCAN single point with band energies, 6 runs (10 atoms, 256 k-points): from 10 s (bands at 126 k-points) to 38 s (bands at 660 k-points) on 16 vCPUs, summing to 1.8 min.", "BoltzTraP2, band interpolation and Boltzmann transport, 4 runs (10 atoms, 6 bands): from 9 s (126 irreducible k-points) to 12 s (660 irreducible k-points) on 4 vCPUs (AMD EPYC), summing to 40 s.", "Together these used 33 vCPU-minutes."]}}